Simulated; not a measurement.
{"formula": "Fr2CeAgI6", "space_group": "Fm-3m", "property": "effective masses", "method": {"name": "r²SCAN+U without spin–orbit coupling or phonons, as the bare bands' conductivity masses, averaged over each edge's carriers at 300 K", "program": "The DFT code and BoltzTraP2 26.3.1", "known_error": "Our tests don't cover masses that fail their checks, or that are from a gap under 0.1 eV."}, "notes": ["Values are capped at 50 mₑ. A heavier mass is only rough, and the interpolation's noise can make it far too light.", "These masses can depend strongly on the U, and with the same U two codes differed by a quarter in one of our tests. Real carriers in such a crystal may hop as small polarons, which are left out.", "The remaining notes are on the crystal's structure and ground state.", "Nearly all the compounds of Fr from which the hull is built are copies of like elements' compounds, so a missing competing phase is likelier than usual.", "In our tests on UO₂, CeO₂ and CeF₃, the gap in r²SCAN+U was about 1 to 3 eV too narrow (against the measured gaps in Chen and Kaltsoyannis, J. Phys. Chem. C 126, 11426, 2022; Lukens et al., Chemical Science, 2023; and Itoh et al., Journal of Luminescence, 2009).", "r²SCAN+U can choose the wrong magnetic order, or give one to a crystal that really has none."], "caution": "Some of these results are doubtful; see the notes after them.", "structure": {"cell": {"a": 12.316}, "sites": [["Fr", "8c", 0.25, 0.25, 0.25], ["Ag", "4a", 0, 0, 0], ["Ce", "4b", 0.5, 0.5, 0.5], ["I", "24e", 0.2461, 0, 0]], "relaxed_in": "r²SCAN+U (U = 1 eV on Ce)", "starting_structure": "a guess, made by putting other elements into another crystal's structure, with its cell estimated from like compounds, by learned potentials and a fit to DFT's volumes"}, "values": {"electron_mass_mₑ": null, "hole_mass_mₑ": null}, "ground_state": {"method": "r²SCAN+U", "program": "dft", "energy_above_hull_meV_per_atom": 9, "magnetic_order": "ferromagnetic", "kind_of_order_is_decided_in_this_method": false}, "notes_on_the_results": {"notes": ["Carrier masses, by BoltzTraP2 on the DFT code's bands in r²SCAN+U without spin–orbit coupling, whose gap is 2.03 eV. They are averaged over the carriers in all of a band edge's valleys at 300 K, with one relaxation time. The figures in these notes are only a guide, and aren't given as values.", "Electrons, whose edge lies at L: 14.6 mₑ in all directions. Their density-of-states mass, that of one band with both spins which would hold as many carriers as all their valleys do, is 10.0 mₑ. At the edge's own wavevector, the next band of its spin lies 0.15 eV higher. Among the states within 0.1 eV of the edge, that vertical distance falls to zero. The other spin's edge lies about 0.90 eV higher.", "Holes, whose edge lies at W: over 23000 mₑ in all directions. Their band comes within 0.02 eV of that edge at L, where the gap counts as direct. Their density-of-states mass, that of one band with both spins which would hold as many carriers as all their valleys do, is 19.1 mₑ. At the edge's own wavevector, the next band of its spin lies 0.57 eV lower. Among the states within 0.1 eV of the edge, that vertical distance falls to about 0.32 eV. The other spin's edge lies about 0.27 eV lower.", "The interpolation failed our checks on a uniform k-mesh of 125 points, so these masses are from one of 6,859, with any finer points near the band edges.", "These masses aren't settled, since they fail our usual checks: the holes' interpolated slopes are too far from the calculated ones.", "The remaining notes are on the crystal's structure and ground state.", "The magnetic order is undecided, since the lowest states are too close to rank with confidence. The spins lie 8.7 Å or more apart and hardly couple, so they would be paramagnetic at all but the lowest temperatures."]}, "run_times": {"this_property": ["r²SCAN+U single point with band energies, 4 runs (10 atoms, 108 k-points, spin-polarised): from 72 s (bands at 2 k-points) to 2.0 min (bands at 10 k-points) on 4 vCPUs (Intel Xeon), summing to 6.3 min.", "r²SCAN+U single point with band energies, 38 runs (10 atoms, 108 k-points, spin-polarised): from 25 s (bands at 20 k-points) to 18 min (bands at 320 k-points) on 16 vCPUs (Intel Xeon), summing to 3.7 h.", "BoltzTraP2, band interpolation and Boltzmann transport, 3 runs (10 atoms, 8 bands): from 4 s (91 irreducible k-points) to 58 s (833 irreducible k-points) on 4 vCPUs, summing to 66 s.", "BoltzTraP2, band interpolation and Boltzmann transport, 2 runs (10 atoms, 8 bands): 5.2 min (2,434 irreducible k-points) and 46 min (7,400 irreducible k-points) on 32 vCPUs (Intel Xeon).", "Together these used 87 vCPU-hours."]}}